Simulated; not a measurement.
{"step": "MoBr4* + Si* → MoBr3* + SiBr*", "face": "Mo₅Si₃(110)", "about": "Part of a network of reactions for the thermal atomic layer deposition of Mo5Si3 on itself. The slab was cut from the crystal at rev-vdW-DF2's lattice (a = 9.661, c = 4.905 Å), and is 6.8 Å thick, with its lowest 39% of atoms held and Si outermost. In rev-vdW-DF2 it had the lowest surface energy of 18 endings of 3 low-index faces that aren't polar, each in its smallest cell, at chemical potentials midway between those of the film's equilibria with its two neighbouring solids. In rev-vdW-DF2's tests of this slab with Cl, CO and an adatom, a finer k-mesh than the energies' moved an energy of adsorption by up to 0.01 eV (0.7%), a wider cell (where the site was the same) by 0.010 eV (0.5%), and more held layers by 0.11 eV (5.8%), where the percentages are of those energies' mean size.", "method": "Plane-wave PAW DFT in our DFT code. rev-vdW-DF2 made the structures and vibrations, from starts that learned potentials proposed, and r²SCAN+rVV10, optB88-vdW and RPBE are single points on those structures. optB88-vdW is close kin to rev-vdW-DF2, so their agreement shows little, and RPBE has no dispersion, so it binds large fragments too weakly. A star marks what is adsorbed. Each fragment is alone in its cell on a clean face, where a film that grows is crowded and rough. Energies are electronic, with no zero-point energy unless they say so. The slab is Mo30Si24, with its lowest 21 atoms held, in a cell of 1.01 nm² by 22.5 Å, with a dipole correction. Its k-mesh is 2×2 shifted for structures and 3×3 for energies, which are extrapolated from a Gaussian smearing of 0.2 eV. Each energy had a search for lower electronic states. rev-vdW-DF2's also tested for a magnet, and the other methods have spin only where it found one. Wavenumbers are with the slab held still, so by the reduced mass the stretch of a bond to one of its atoms is too low, by up to about half where that atom is much the lighter. Reactants and products are each at their lowest found, and apart, from runs that aren't among those timed here. For a metal complex that any cycle doses, a whole silane, H2, O2, O3 and N2O, that is only among the forms in which it lands from the gas. Atoms count as bonded within 1.22 times the sum of their covalent radii plus 0.1 Å, and hollows of different stacking aren't told apart.", "search": "The learned potential PET-MAD began 18 scans and 40 guesses with the bonds half made, and refined the lowest, which it also tried at 24 other places. Another learned potential climbed from 32 copies of the lowest tops. DFT tried 3 of the lowest paths, and a lower one may exist. Moves between sites and conformers are taken to be faster than the step. One calculator jumped between all these structures, which is the likely cause of any warning on its trajectory's energy.", "known_errors": ["Against 15 barriers of small molecules on Ru, Rh, Ir and NiAl, derived from measurements (three are those of functionals that match molecular beams, one of them RPBE), the mean absolute error was 0.41 eV (46% of the mean size) in rev-vdW-DF2, 0.50 (55%) in r²SCAN+rVV10, 0.35 (39%) in optB88-vdW and 0.16 (18%) in RPBE. On average rev-vdW-DF2 put the 7 from the gas 0.56 eV (77%) too low, the 5 splittings on the surface 0.29 eV (31%) too low and the 3 recombinations 0.28 eV (22%) too high. In rev-vdW-DF2, 29 differences between them of over 0.2 eV (0.87 on average) were 58% off, and 86% had the right sign. So rev-vdW-DF2 missed our pass mark (0.2 eV and 25%, with differences under 50% off and 85% right in sign). RPBE met it. Trends between faces are barely tested. No measured case had a halogen, a precursor or a large ligand, or was on Mo or a silicide.", "In all 26 whole reactions that were checked against tabulated enthalpies (of metal halides, carbonyls and RuO₄), all four methods put the way from the gaseous precursor to the film too far uphill, by a mean 1.6 to 1.9 eV a molecule (47% to 57% of the mean size). Their spread doesn't show this error, and how it's shared among the steps is unknown.", "A random 162 steps were searched again on PET-MAD alone, about three times as hard and from another seed. In rev-vdW-DF2 its top was over 0.1 eV lower (about 14% of a typical barrier) in 24, and that much higher in 11. Only 10 of the lower ones were converged saddles that lead to the products, and those were at most 0.5 eV lower.", "As a test of the program alone, VASP made r²SCAN+rVV10 single points on the same structures for 1099 steps of smaller fragments without spin. Its barriers differed from our DFT code's by a mean 0.004 eV (0.6% of their mean size), and by at most 0.03."], "outcome": "On the lowest proposed path DFT couldn't converge this step's saddle, so the barrier is only an estimate, which may be too high or too low. The top is no stationary point: DFT relaxed it with its reacting coordinates held where PET-MAD's path was highest, and with springs on any other bond within the adsorbate that was about to part. ", "reaction_energy_eV": {"rev-vdW-DF2": -1.95, "r²SCAN+rVV10": -2.05, "optB88-vdW": -1.9, "RPBE": -1.86, "range": "0.19 eV, 10% of their mean size (0.15 eV without RPBE)", "signs": "agree"}, "in_rev-vdW-DF2": {"apart": {"MoBr4*": "Mo to 1 Mo and 2 Si; Br to 2 Mo", "Si*": "Si to 3 Mo and 3 Si", "MoBr3*": "Mo to 3 Mo and 3 Si; Br to 2 Mo (×2)", "SiBr*": "Si to 2 Mo and 1 Si"}, "at_the_top": {"bonds_to_the_slab_Å": {"Mo1–Si(s)": [2.44, 2.48], "Mo1–Mo(s)": [2.72], "Br5–Mo(s)": [2.68, 2.81], "Si6–Mo(s)": [2.42, 2.5], "Si6–Si(s)": [2.5]}, "own_bonds_Å": {"Mo1–Br2": 2.49, "Mo1–Br4": 2.47, "Mo1–Br5": 2.58, "Br3–Si6": 2.3}, "bader_charge_e": -0.67, "bader_charges_e": {"Mo1": 0.78, "Br2": -0.43, "Br3": -0.58, "Br4": -0.44, "Br5": -0.43, "Si6": 0.43}, "work_function_eV": {"clean": 4.92, "with_it": 5.06}, "d_band_centre_of_the_bonded_atoms_when_clean_eV": -0.32, "largest_move_of_a_slab_atom_Å": 0.23, "wavenumbers_cm-1": "36i 32 38 44 52 55 64 95 97 120 139 160 166 212 250 260 279 429"}}, "notes": ["In rev-vdW-DF2, r²SCAN+rVV10, optB88-vdW, RPBE the top lies below the reactants or the products, so the barrier is only the rise to the higher of those."], "run_times": ["a search for a fragment's poses with the learned potential PET-MAD (59 atoms): 985 s on 16 vCPUs (Intel Xeon).", "a search for a step's saddles with the learned potential PET-MAD (60 atoms): 930 s on 16 vCPUs (AMD EPYC).", "rev-vdW-DF2 search for a saddle and its ends in our DFT code, with the learned potential PET-MAD choosing the steps, 2 runs (60 atoms): 481 to 1,659 s each on 16 vCPUs (AMD EPYC, Intel Xeon).", "rev-vdW-DF2 relaxation of a slab in our DFT code (54 atoms): 20 s on 16 vCPUs (AMD EPYC).", "rev-vdW-DF2 single point on a slab in our DFT code, with a search for lower electronic states, 3 runs (54 to 60 atoms): 14 to 151 s each on 16 vCPUs (AMD EPYC, Intel Xeon).", "r²SCAN+rVV10 single point on a slab in our DFT code, with a search for lower electronic states, 2 runs (54 to 60 atoms): 78 to 105 s each on 16 vCPUs (AMD EPYC, Intel Xeon).", "optB88-vdW single point on a slab in our DFT code, with a search for lower electronic states, 2 runs (54 to 60 atoms): 19 to 57 s each on 16 vCPUs (AMD EPYC, Intel Xeon).", "RPBE single point on a slab in our DFT code, with a search for lower electronic states, 2 runs (54 to 60 atoms): 16 to 35 s each on 16 vCPUs (AMD EPYC, Intel Xeon).", "searches for saddles and their ends with a learned potential, and not DFT (60 atoms): 12 s on one shared H100.", "rev-vdW-DF2 force constants of an adsorbate by finite differences in our DFT code (60 atoms): 274 s on 16 vCPUs (AMD EPYC)."]}